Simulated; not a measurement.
{"formula": "SrMg2Pd2Sn2", "space_group": "R-3m", "property": "orbital make-up of the electronic states", "method": {"name": "r²SCAN, with Löwdin's projections of the states", "program": "our DFT code", "known_error": "In our tests on 61 crystals, our DFT code and VASP agreed within 0.05 eV on a centre and 1 point on a share nine times in ten, but another choice of orbitals often changes a share by 10 to 60% of itself, and typically moves a centre by 0.1 eV, or by 0.3 for an early metal's d and 0.7 for a metal's p."}, "notes": ["Our DFT code projects the states on free atoms' orbitals, made orthogonal by Löwdin's method, and our own script averages over energy, so counts and shares are approximate.", "A shell's centre is the mean energy of the middle 80% of its filled states, over all its element's atoms, and its marks are the means around their 10% and 90% points. Its count includes its share of the bonds, so a formally empty shell has one too.", "Energies are from the Fermi level, and states are counted down to −12 eV, or −17 for Sn 5s and Sn 5p. A shell may have gaps between its marks, so its centre is a mean and needn't be a level. Weight in a distant band can pull a mark far out, and the centre too.", "Densities of states are of both spins, and are converged to about 5%, except beside narrow peaks and in dips. Those at the Fermi level are averaged over about 0.1 eV, so beside a steep edge they take in its tail.", "The rest of the states lies in shells that aren't named, such as most elements' outer s, or in no orbital, as between the atoms. Most metals' empty p shells aren't projected on, so their neighbours' counts and shares take in part of that weight.", "The empty d shell of Sr is projected on for the shares, and not for the counts.", "The d shell of Sr is wide enough to take in part of the neighbours' states, so its weight at the Fermi level can be too high.", "These states are calculated without spin–orbit coupling, which would split Sn 5p."], "values": {"filled_shells": {"Pd 4d": {"electrons_per_atom": 9.5, "centre_eV": -2.95, "lower_mark_eV": -4.1, "upper_mark_eV": -1.6}, "Sn 5s": {"electrons_per_atom": 1.6, "centre_eV": -7.32, "lower_mark_eV": -8.6, "upper_mark_eV": -2.7}, "Sn 5p": {"electrons_per_atom": 3.6, "centre_eV": -2.22, "lower_mark_eV": -4.5, "upper_mark_eV": -0.3}}, "states_at_the_fermi_level_per_eV_per_atom": 0.41, "mean_states_per_eV_per_atom_in_ranges_from_the_fermi_level": {"−1.5 to 0 eV": 0.53, "−0.3 to 0 eV": 0.49, "0 to 0.3 eV": 0.37, "0 to 1.5 eV": 0.3}, "shares_at_the_fermi_level_percent": {"Sn 5p": 55, "Pd 4d": 21, "Sr 4d": 9, "Sn 5s": 2, "the rest": 13}, "states_at_the_fermi_level_per_eV_per_atom_of_its_element": {"Sr 4d": 0.26, "Pd 4d": 0.3, "Sn 5s": 0.026, "Sn 5p": 0.79}}, "structure": {"cell": {"a": 4.546, "c": 26.842}, "sites": [["Sr", "3a", 0, 0, 0], ["Mg", "6c", 0, 0, 0.1395], ["Pd", "6c", 0, 0, 0.4444], ["Sn", "6c", 0, 0, 0.2517]], "relaxed_in": "r²SCAN", "starting_structure": "a calculated one from the Alexandria database"}, "ground_state": {"method": "r²SCAN", "program": "our DFT code", "energy_above_hull_meV_per_atom": 59, "magnetic_order": "none"}, "notes_on_the_results": {"notes": ["Within 1.5 eV of the Fermi level the density of states, per eV and atom and averaged over about 0.1 eV, is highest (0.70) at −0.50 eV. Within 1.5 eV of the Fermi level it is lowest (0.25) at +1.25 eV."]}, "run_times": {"this_property": ["Our DFT code, r²SCAN single point with density of states, 2 runs (7 atoms, 9×9×9 k-mesh, 17×17×17 k-mesh for the density of states): 25 to 27 s each on 16 vCPUs (AMD EPYC).", "Of these, the runs added for the analysis of the shells (methods run: r²SCAN) used 6.7 vCPU-minutes.", "Of these, the runs added for the analysis of the Fermi level (methods run: r²SCAN) used 7.2 vCPU-minutes.", "A calculation may also rest on runs that weren't added for it."]}}